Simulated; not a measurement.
{"material": "amorphous Zn₇₂Sn₂₈ oxide", "family": "amorphous oxide semiconductors", "design": {"base": "Zn", "second": "Sn", "second_percent": 28, "third": null, "third_percent": 0, "fourth": null, "fourth_percent": 0}, "nominal_atomic_percent": {"O": 56.14, "Sn": 12.28, "Zn": 31.58}, "method": "One cell of this glass, which learned potentials quenched from the melt and DFT then relaxed. One cell's values scatter about the glass's. Springs kept the hot anions from pairing. So fast a quench leaves more disorder than a real glass has, and the composition may really crystallise or unmix. VASP then calculated the cells in r²SCAN+rVV10 at one k-point, without spin. A cell counts as relaxed if no force is over 0.15 eV/Å. A learned potential proposes how the ions follow a strain or a field, and directions in which it slides are pinned. That can leave one cell's modulus a fifth too high. The moduli are Voigt's averages, an upper bound. Neighbours are counted within 1.32 times the cation's usual distance to its three nearest anions, and their means are over the cations. The mean bond length averages each kind of bond's median. The formation energy is from the elements' crystals and molecules, whose runs had their own cutoff and k-meshes, with no correction. The electrons' responses are plain r²SCAN's. The spectrum is of independent electrons on a finer mesh, with the empty bands raised by HSE06's shift. Tauc's line is fitted where α is 30,000 to 200,000 per cm, and no gap is given where it ends well below the cells' lowest transitions. The index is at 633 nm, from ε∞ in a finite field, with that spectrum's dispersion.", "check_against_measurements": {"summary": "Against measurements on dense films and bulk glasses of oxides and oxynitrides, this method's mean error, and its root-mean-square error in a change, were: density 1% low and 5% (45 cases); Young's modulus 18% low and 21% (29 cases); index 1% high and 3% (34 cases); dielectric constant κ 3% low and 37% (76 cases); Tauc gap 13% low and 23% (31 cases, and 1 with no value). Over amorphous materials of all sorts, they were 1% high and 2% for 50 bond lengths, and 1% high and 13% for 53 coordination numbers. No formation energy or thermal conductivity was compared.", "properties": {"density": {"bar": "met", "least_change_taken_as_resolved": "12%"}, "Young's modulus": {"bar": "missed, with an error in a change of 21% (23% among films), against a bar of 11% and 64% for predicting no change", "least_change_taken_as_resolved": "26%"}, "refractive index": {"bar": "missed, with an error in a change of 4.1% among films, against a bar of 3.5% and 19% for predicting no change", "least_change_taken_as_resolved": "7%"}, "dielectric constant κ": {"bar": "missed, with an error in a change of 37% (45% among films), against a bar of 15% and 90% for predicting no change", "least_change_taken_as_resolved": "57%"}, "mean bond length": {"bar": "missed, with an error in a change of 2.7% among films, against a bar of 2% and 22% for predicting no change", "least_change_taken_as_resolved": "4%"}, "mean coordination number": {"bar": "missed, with an error in a change of 13% (15% among films), against a bar of 10% and 69% for predicting no change", "least_change_taken_as_resolved": "17%"}}}, "atoms_in_the_cell": {"O": 55, "Sn": 12, "Zn": 31}, "density_g_per_cm3": 5.995, "youngs_modulus_gpa": 98.64, "mean_coordination": 4.651, "mean_bond_length_angstrom": 2.021, "formation_energy_ev_per_atom": -1.621, "bulk_modulus_gpa": 94.691, "shear_modulus_gpa": 37.184, "failures": [], "structure_from_the_learned_potential": {"cubic_cell_side_angstrom": 10.656, "positions_angstrom": {"O": [[3.148, 5.224, 8.714], [0.294, 4.854, 9.464], [6.028, 1.815, 3.7], [5.964, 7.922, 10.18], [9.439, 3.959, 4.369], [2.863, 10.644, 6.932], [9.152, 3.058, 9.649], [4.052, 9.291, 1.165], [10.015, 7.215, 4.972], [8.277, 6.589, 2.603], [5.116, 5.277, 0.029], [9.012, 5.223, 6.861], [3.518, 2.331, 5.639], [10.579, 4.515, 1.861], [3.765, 10.314, 3.763], [6.385, 2.905, 9.837], [9.731, 1.142, 2.335], [6.851, 7.332, 5.161], [3.966, 4.878, 5.875], [1.316, 5.334, 6.785], [6.592, 4.773, 4.735], [4.224, 1.754, 1.155], [1.973, 7.822, 2.582], [6.898, 0.653, 0.739], [3.969, 7.757, 5.046], [7.201, 0.429, 8.379], [5.694, 10.347, 6.038], [3.916, 2.632, 8.341], [6.805, 9.32, 2.895], [0.552, 7.391, 0.299], [1.485, 10.505, 1.738], [1.127, 2.603, 7.278], [4.424, 10.516, 8.987], [10.332, 10.373, 7.501], [9.649, 0.524, 10.162], [1.481, 9.717, 9.672], [4.313, 4.055, 3.219], [6.022, 2.495, 6.627], [0.849, 10.179, 5.031], [10.021, 7.794, 8.083], [7.515, 3.726, 1.669], [9.519, 9.001, 2.54], [6.171, 5.545, 8.016], [8.674, 8.719, 10.486], [1.514, 2.343, 10.436], [1.783, 8.241, 6.738], [8.766, 9.536, 5.331], [4.378, 7.904, 7.768], [4.985, 6.909, 2.548], [2.437, 5.228, 1.086], [7.139, 8.429, 7.683], [2.993, 7.596, 9.908], [1.664, 2.451, 2.986], [8.414, 5.898, 10.213], [1.476, 5.404, 4.23]], "Sn": [[10.447, 5.256, 5.457], [2.737, 3.853, 7.123], [2.08, 8.8, 0.85], [10.108, 9.432, 9.296], [5.267, 3.268, 4.869], [1.762, 5.975, 10.006], [10.472, 8.743, 6.243], [4.6, 1.08, 7.093], [8.253, 8.126, 3.915], [2.877, 9.114, 8.3], [4.798, 6.499, 9.161], [7.879, 1.565, 9.835]], "Zn": [[9.312, 7.368, 1.123], [3.773, 8.374, 3.136], [8.295, 10.38, 1.773], [7.718, 7.456, 9.256], [6.114, 2.359, 1.835], [5.584, 8.336, 6.285], [0.336, 1.092, 0.769], [1.084, 6.11, 2.45], [4.303, 5.296, 1.74], [5.887, 8.19, 1.442], [5.911, 3.649, 8.165], [0.267, 2.895, 8.953], [10.211, 2.827, 3.075], [9.405, 4.359, 0.408], [2.753, 9.523, 5.224], [5.341, 6.282, 4.321], [2.637, 6.521, 5.76], [1.035, 0.865, 6.543], [9.609, 5.861, 8.522], [2.97, 0.984, 2.59], [7.959, 4.745, 3.256], [6.9, 4.647, 0.058], [0.131, 10.316, 3.251], [1.559, 3.505, 1.325], [4.96, 0.116, 0.371], [3.461, 2.299, 10.156], [5.705, 10.603, 4.016], [7.677, 10.166, 6.752], [6.134, 9.503, 8.973], [2.566, 3.828, 3.985], [7.257, 5.792, 6.378]]}}, "structure_relaxed_by_dft": {"cubic_cell_side_angstrom": 10.626, "positions_angstrom": {"O": [[3.143, 5.181, 8.709], [0.282, 4.817, 9.451], [5.97, 1.824, 3.675], [5.97, 7.836, 10.193], [9.402, 3.948, 4.356], [3.022, 0.052, 6.933], [9.096, 3.049, 9.576], [4.042, 9.194, 1.183], [10.01, 7.184, 4.955], [8.202, 6.572, 2.57], [5.08, 5.246, 0.042], [8.994, 5.164, 6.827], [3.281, 2.571, 5.465], [10.528, 4.524, 1.868], [3.766, 10.317, 3.722], [6.331, 2.912, 9.781], [9.654, 1.109, 2.307], [6.858, 7.289, 5.173], [4.112, 4.997, 5.992], [1.333, 5.346, 6.787], [6.563, 4.723, 4.686], [4.194, 1.769, 1.143], [1.946, 7.788, 2.569], [6.858, 0.617, 0.71], [3.959, 7.798, 5.045], [6.968, 0.548, 8.283], [5.745, 10.301, 6.009], [3.929, 2.595, 8.292], [6.794, 9.282, 2.896], [0.507, 7.441, 0.213], [1.458, 10.469, 1.705], [1.121, 2.62, 7.242], [4.442, 10.431, 9.086], [10.306, 10.344, 7.485], [9.574, 0.515, 10.084], [1.493, 9.726, 9.632], [4.208, 4.032, 3.19], [5.933, 2.521, 6.565], [0.899, 10.171, 5.023], [10.029, 7.74, 8.04], [7.51, 3.686, 1.625], [9.511, 8.944, 2.526], [6.242, 5.587, 8.054], [8.603, 8.703, 10.424], [1.493, 2.333, 10.391], [1.809, 8.251, 6.748], [8.782, 9.515, 5.299], [4.407, 7.898, 7.759], [4.972, 6.858, 2.598], [2.397, 5.255, 1.055], [7.185, 8.478, 7.709], [2.986, 7.583, 9.864], [1.559, 2.385, 2.88], [8.415, 5.871, 10.204], [1.507, 5.357, 4.236]], "Sn": [[10.444, 5.23, 5.439], [2.758, 3.853, 7.065], [2.066, 8.769, 0.842], [10.101, 9.362, 9.278], [5.169, 3.273, 4.822], [1.729, 5.982, 9.942], [10.48, 8.729, 6.214], [4.871, 0.971, 7.338], [8.245, 8.088, 3.91], [2.898, 9.113, 8.28], [4.765, 6.473, 9.149], [7.815, 1.573, 9.803]], "Zn": [[9.26, 7.334, 1.092], [3.761, 8.348, 3.124], [8.262, 10.327, 1.763], [7.699, 7.357, 9.186], [6.045, 2.393, 1.82], [5.616, 8.308, 6.286], [0.303, 1.088, 0.742], [1.076, 6.077, 2.477], [4.256, 5.284, 1.752], [5.93, 8.074, 1.484], [5.864, 3.702, 8.108], [0.252, 2.864, 8.902], [10.126, 2.796, 3.055], [9.388, 4.315, 0.397], [2.827, 9.57, 5.237], [5.27, 6.248, 4.395], [2.672, 6.52, 5.776], [1.118, 0.872, 6.541], [9.589, 5.813, 8.477], [2.933, 0.988, 2.566], [7.92, 4.728, 3.218], [6.874, 4.653, 0.039], [0.142, 10.279, 3.239], [1.538, 3.527, 1.292], [4.933, 0.086, 0.486], [3.439, 2.325, 10.112], [5.701, 10.578, 3.996], [7.703, 10.144, 6.734], [6.19, 9.435, 9.08], [2.446, 3.678, 3.988], [7.237, 5.695, 6.321]]}}, "run_times": ["melt and quench on the learned potential PET-MAD-S 1.6 (with VASP's single points, to correct its pressure), 6 runs (98 atoms): 2,633 to 6,942 s each on 16 vCPUs (AMD EPYC).", "r²SCAN+rVV10 relaxation in VASP, 6 runs (98 atoms): 873 to 4,212 s each on 16 vCPUs (AMD EPYC).", "r²SCAN response to a field in VASP, 4 runs (98 atoms): 2,403 to 6,303 s each on 16 vCPUs (AMD EPYC, Intel Xeon).", "r²SCAN+rVV10 force constants in VASP, 4 runs (98 atoms): 1,719 to 2,995 s each on 16 vCPUs (AMD EPYC, Intel Xeon).", "r²SCAN+rVV10 elastic constants in VASP, 6 runs (98 atoms): 2,396 to 4,542 s each on 16 vCPUs (AMD EPYC).", "HSE06 levels in VASP, 4 runs (98 atoms): 241 to 446 s each on 16 vCPUs (AMD EPYC, Intel Xeon).", "r²SCAN optical spectrum in VASP, 4 runs (98 atoms): 1,764 to 3,393 s each on 16 vCPUs (AMD EPYC)."]}